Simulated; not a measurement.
{"formula": "AgCuHgSnSe4", "space_group": "I-4", "property": "Bader charges", "method": {"name": "r²SCAN+rVV10, with Bader's analysis of the density", "program": "our DFT code", "known_error": "In our tests on over 100 crystals, our DFT code's and VASP's mean charges of an element differed by 0.01 e in the median, and by about 0.3 e at most, in perchlorates, where our DFT code's match a calculation with all the electrons."}, "notes": ["A Bader charge is not an oxidation state: in a salt it's usually smaller, and in an alloy it also counts how the atoms share the space.", "Our own script averages the atoms' charges, and gives any maximum of the density on a bond between two like atoms of a non-metal or metalloid to those atoms.", "Electrons between the atoms, as in an electride, count as an atom's unless the density has a maximum there.", "The values leave out spin–orbit coupling.", "The remaining notes are on the crystal's structure and ground state.", "r²SCAN+rVV10 puts Cu's and Ag's filled d levels too high, so such a compound's gap is typically 0.6 to 1.1 eV too narrow, and can close."], "structure": {"cell": {"a": 5.82, "c": 12.243}, "sites": [["Ag", "2a", 0, 0, 0], ["Cu", "2c", 0, 0.5, 0.25], ["Hg", "2b", 0, 0, 0.5], ["Sn", "2d", 0, 0.5, 0.75], ["Se", "8g", 0.2334, 0.2587, 0.1349]], "relaxed_in": "r²SCAN+rVV10", "starting_structure": "a calculated one from the Open Quantum Materials Database"}, "values": {"mean_charges_e": {"Ag": 0.31, "Cu": 0.44, "Hg": 0.41, "Sn": 1.23, "Se": -0.6}, "mean_basin_volumes_Å3": {"Ag": 23.3, "Cu": 15.5, "Hg": 26.6, "Sn": 22.2, "Se": 29.9}}, "ground_state": {"method": "r²SCAN+rVV10", "program": "our DFT code", "energy_above_hull_meV_per_atom": 23, "magnetic_order": "none"}, "run_times": {"this_property": ["Our DFT code, r²SCAN+rVV10 single point with Bader charges (8 atoms, 432 k-points): 10 s on 16 vCPUs (AMD EPYC)."]}}